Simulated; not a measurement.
{"formula": "Ti7Nb3", "space_group": "Immm", "property": "Bader charges", "method": {"name": "r²SCAN, with Bader's analysis of the density", "program": "our DFT code", "known_error": "In our tests on over 100 crystals, our DFT code's and VASP's mean charges of an element differed by 0.01 e in the median, and by about 0.3 e at most, in perchlorates, where our DFT code's match a calculation with all the electrons."}, "notes": ["Sites are numbered by element in the order of the structure's list, and are given only where an element's atoms differ by 0.05 e or more.", "A Bader charge is not an oxidation state: in a salt it's usually smaller, and in an alloy it also counts how the atoms share the space.", "Our own script averages the atoms' charges, and gives any maximum of the density on a bond between two like atoms of a non-metal or metalloid to those atoms.", "Electrons between the atoms, as in an electride, count as an atom's unless the density has a maximum there."], "caution": "The crystal's structure or ground state is in some doubt; see the notes after the results.", "values": {"mean_charges_e": {"Ti": 0.63, "Nb": -1.47}, "charges_of_unlike_sites_e": {"Ti1": 0.6, "Ti2": 0.46, "Ti3": 0.72}, "mean_basin_volumes_Å3": {"Ti": 13.8, "Nb": 26.0}}, "structure": {"cell": {"a": 4.562, "b": 5.589, "c": 13.671}, "sites": [["Ti", "2a", 0, 0, 0], ["Ti", "4j", 0.5, 0, 0.3006], ["Ti", "8l", 0, 0.2475, 0.3983], ["Nb", "2d", 0.5, 0, 0.5], ["Nb", "4i", 0, 0, 0.1989]], "relaxed_in": "r²SCAN", "starting_structure": "a calculated one from the Alexandria database"}, "ground_state": {"method": "r²SCAN", "program": "our DFT code", "energy_above_hull_meV_per_atom": 67, "magnetic_order": "ferromagnetic", "kind_of_order_is_decided_in_this_method": false}, "notes_on_the_results": {"notes": ["The remaining notes are on the crystal's structure and ground state.", "The crystal's relaxation began in space group C2/m with 10 atoms in the primitive cell, and ended within 0.03 Å of the higher symmetry of space group Immm.", "The magnetic order is undecided, since the lowest states are too close to rank with confidence. DFT often gives a metal weak moments that the real one lacks, so this one's may not be real."]}, "run_times": {"this_property": ["Our DFT code, r²SCAN single point with Bader charges (10 atoms, 576 k-points, spin-polarised): 74 s on 16 vCPUs (AMD EPYC)."]}}